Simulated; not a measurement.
{"material": "amorphous As₂₉Se₅₅Te₁₆", "family": "selector and phase-change alloys", "design": {"base": "Se", "second": "As", "second_percent": 29, "third": "Te", "third_percent": 16, "fourth": null, "fourth_percent": 0}, "nominal_atomic_percent": {"As": 29.0, "Se": 55.0, "Te": 16.0}, "method": "One cell of this glass, which learned potentials quenched from the melt and DFT then relaxed. One cell's values scatter about the glass's. The melts were cooled under a load, which was chosen to bring six trial glasses near their measured densities. So fast a quench leaves more disorder than a real glass has, and the composition may really crystallise or unmix. VASP then calculated the cells in r²SCAN+rVV10 at one k-point, without spin. A cell counts as relaxed if no force is over 0.15 eV/Å. A learned potential proposes how the ions follow a strain or a field, and directions in which it slides are pinned. That can leave one cell's modulus a fifth too high. The moduli are Voigt's averages, an upper bound. Neighbours are counted within 0.4 Å of the sum of their covalent radii but not across four-membered rings, and their means are over the atoms. The mean bond length averages each kind of bond's median. The formation energy is from the elements' crystals and molecules, whose runs had their own cutoff and k-meshes, with no correction. The electrons' responses are plain r²SCAN's. The spectrum is of independent electrons on a finer mesh, with the empty bands raised by HSE06's shift. Tauc's line is fitted where α is 100,000 to 400,000 per cm. The index is at 1550 nm, from that spectrum alone. The index leaves out the defects' absorption, below the Tauc gap or under 0.25 eV in r²SCAN. A nearly gapless cell's index can be a fifth from the others'.", "check_against_measurements": {"summary": "Against measurements on chalcogenide films and glasses, this method's mean error, and its root-mean-square error in a change, were: density 3% low and 4% (32 cases, and 1 with no value); Young's modulus 14% low and 20% (32 cases); index 7% high and 11% (18 cases); dielectric constant κ 4% high and 24% (8 cases, and 2 with no value); Tauc gap 22% low and 29% (27 cases). Over amorphous materials of all sorts, they were 1% high and 2% for 50 bond lengths, and 1% high and 13% for 53 coordination numbers. Between like materials the Tauc gap did no better than predicting no change. There were too few cases to judge dielectric constant κ. No formation energy or thermal conductivity was compared.", "properties": {"density": {"bar": "met", "least_change_taken_as_resolved": "10%"}, "Young's modulus": {"bar": "missed, with an error in a change of 20%, against a bar of 13% and 44% for predicting no change", "least_change_taken_as_resolved": "22%"}, "refractive index": {"bar": "missed, with an error in a change of 11%, against a bar of 3.5% and 22% for predicting no change", "least_change_taken_as_resolved": "13%"}, "mean bond length": {"bar": "missed, with an error in a change of 2.7% among films, against a bar of 2% and 22% for predicting no change", "least_change_taken_as_resolved": "4%"}, "mean coordination number": {"bar": "missed, with an error in a change of 13% (15% among films), against a bar of 10% and 69% for predicting no change", "least_change_taken_as_resolved": "17%"}}, "failed": {"Tauc gap, between like materials": "an error in a change of 29%, against a bar of 9% and 24% for predicting no change"}}, "atoms_in_the_cell": {"As": 30, "Se": 56, "Te": 16}, "density_g_per_cm3": 4.61, "youngs_modulus_gpa": 13.736, "mean_coordination": 2.353, "mean_bond_length_angstrom": 2.482, "formation_energy_ev_per_atom": 0.016, "refractive_index": 3.135, "tauc_gap_ev": 1.205, "bulk_modulus_gpa": 12.253, "shear_modulus_gpa": 5.23, "hse06_gap_between_levels_at_gamma_ev": 0.321, "failures": ["It gave no response to a field. Its gap in r²SCAN is under 0.25 eV, which is too narrow for a finite field."], "structure_from_the_learned_potential": {"cubic_cell_side_angstrom": 14.507, "positions_angstrom": {"As": [[7.242, 2.601, 13.419], [2.991, 13.69, 0.402], [9.73, 0.232, 13.9], [6.406, 8.742, 8.249], [2.147, 12.314, 4.931], [3.103, 6.842, 9.514], [10.493, 7.184, 2.638], [5.912, 9.566, 0.569], [4.734, 6.346, 13.003], [10.113, 13.974, 5.361], [4.733, 3.63, 10.754], [12.945, 3.752, 5.567], [0.645, 1.791, 0.602], [14.268, 1.356, 2.925], [1.625, 4.585, 1.039], [9.609, 5.271, 6.327], [13.23, 12.733, 4.084], [11.708, 11.879, 13.241], [11.125, 6.873, 10.98], [0.922, 8.157, 1.822], [0.716, 12.84, 8.468], [9.077, 4.313, 1.549], [5.505, 0.091, 3.898], [5.602, 11.23, 4.26], [4.205, 11.661, 8.312], [8.189, 8.51, 5.399], [3.404, 13.44, 11.513], [8.069, 2.338, 6.593], [0.582, 4.997, 7.551], [2.079, 2.0, 8.716]], "Se": [[11.928, 1.104, 2.393], [9.176, 5.864, 11.782], [3.167, 1.735, 1.793], [7.086, 4.676, 0.163], [9.776, 9.295, 1.884], [11.817, 14.243, 12.764], [1.185, 0.035, 11.222], [14.077, 3.499, 12.161], [5.255, 13.364, 5.862], [0.035, 8.158, 5.511], [3.467, 4.322, 14.088], [2.163, 3.398, 6.698], [4.268, 7.776, 0.345], [2.012, 0.01, 7.325], [10.845, 4.188, 4.546], [5.833, 12.714, 2.368], [3.136, 0.63, 3.85], [6.659, 7.027, 6.54], [2.281, 11.438, 9.776], [12.491, 10.458, 3.986], [14.169, 9.875, 0.708], [6.1, 9.085, 2.865], [8.577, 1.122, 4.569], [0.513, 11.355, 6.581], [11.917, 13.275, 2.108], [3.315, 10.429, 4.034], [4.447, 1.759, 9.237], [4.255, 9.458, 7.421], [10.358, 7.52, 5.98], [3.026, 11.817, 13.213], [5.817, 2.989, 5.991], [13.945, 3.665, 3.349], [8.388, 6.019, 3.156], [7.438, 0.556, 8.087], [8.958, 12.124, 4.33], [1.362, 5.232, 9.858], [11.211, 5.246, 8.171], [10.76, 5.755, 0.656], [2.946, 7.433, 11.859], [10.103, 11.129, 11.583], [0.751, 12.081, 2.99], [12.994, 2.649, 14.082], [4.153, 0.583, 13.292], [1.747, 6.827, 6.424], [5.029, 9.657, 11.386], [13.851, 7.198, 3.473], [7.811, 10.291, 7.041], [11.763, 8.129, 13.065], [12.736, 1.427, 6.22], [13.734, 11.518, 11.963], [9.677, 2.606, 13.323], [0.612, 13.948, 0.048], [5.093, 5.513, 9.248], [7.092, 3.272, 11.077], [8.073, 14.159, 12.293], [0.299, 6.461, 0.24]], "Te": [[9.659, 13.876, 7.99], [6.15, 11.584, 10.166], [7.042, 7.826, 11.604], [10.674, 10.813, 5.714], [6.078, 3.323, 3.444], [9.78, 8.579, 9.521], [14.093, 9.025, 12.589], [8.281, 8.509, 14.26], [10.793, 3.09, 9.446], [14.013, 8.202, 9.553], [12.114, 9.99, 8.818], [13.122, 1.831, 8.723], [2.482, 5.432, 3.403], [1.886, 2.29, 12.35], [5.138, 5.891, 3.095], [8.248, 11.685, 13.212]]}}, "structure_relaxed_by_dft": {"cubic_cell_side_angstrom": 14.64, "positions_angstrom": {"As": [[7.329, 2.577, 13.546], [3.133, 13.728, 0.298], [9.833, 0.213, 13.842], [6.317, 8.762, 8.403], [2.099, 12.266, 5.021], [3.212, 6.808, 9.535], [10.499, 7.099, 2.688], [6.018, 9.481, 0.518], [5.243, 6.435, 12.675], [10.252, 14.417, 5.369], [4.781, 3.618, 10.844], [13.188, 3.951, 5.475], [0.808, 1.695, 0.727], [14.356, 1.377, 2.98], [1.486, 4.599, 1.075], [9.852, 5.493, 6.555], [13.212, 12.713, 4.165], [11.83, 11.968, 13.251], [11.396, 6.954, 11.312], [0.809, 8.151, 1.969], [0.74, 13.058, 8.571], [9.02, 4.268, 1.612], [5.453, 14.511, 3.689], [5.566, 11.107, 4.303], [4.228, 11.88, 8.396], [8.294, 8.873, 5.634], [3.242, 13.745, 11.494], [7.808, 2.335, 6.704], [0.613, 5.028, 7.649], [2.127, 1.984, 8.794]], "Se": [[12.116, 0.928, 2.243], [9.274, 5.946, 11.691], [3.093, 1.966, 1.882], [7.071, 4.632, 0.168], [9.83, 9.306, 1.989], [11.968, 14.343, 12.728], [1.071, 0.197, 11.453], [14.249, 3.703, 12.505], [5.163, 13.353, 5.695], [14.571, 8.153, 5.683], [3.356, 4.35, 14.319], [2.184, 3.396, 6.794], [4.758, 7.442, 0.17], [2.191, 14.603, 7.418], [10.964, 4.362, 4.721], [5.835, 12.495, 2.35], [3.062, 0.395, 3.653], [6.763, 7.208, 6.617], [2.291, 11.616, 9.874], [12.36, 10.472, 4.105], [14.292, 9.962, 0.838], [6.139, 9.006, 2.807], [8.692, 1.409, 4.622], [0.439, 11.497, 6.756], [12.048, 13.213, 2.09], [3.239, 10.417, 4.004], [4.51, 1.728, 9.336], [4.331, 9.736, 7.364], [10.449, 7.745, 5.945], [3.113, 12.025, 13.218], [5.519, 2.628, 5.937], [13.737, 3.673, 3.103], [8.392, 5.974, 3.234], [7.433, 0.321, 7.962], [8.911, 12.559, 4.606], [1.462, 5.208, 9.948], [11.655, 5.556, 8.191], [10.693, 5.71, 0.678], [3.194, 7.374, 11.887], [10.219, 11.247, 11.53], [0.641, 12.113, 3.124], [13.11, 2.445, 14.07], [4.126, 0.707, 13.34], [1.751, 6.861, 6.484], [5.189, 9.935, 11.634], [13.826, 7.27, 3.641], [8.003, 10.318, 7.592], [11.861, 8.313, 13.319], [12.972, 1.632, 6.209], [13.939, 11.575, 12.139], [9.774, 2.626, 13.395], [0.758, 14.033, 0.097], [5.181, 5.432, 9.279], [7.144, 3.283, 11.222], [8.193, 14.263, 12.219], [0.154, 6.521, 0.328]], "Te": [[9.893, 14.443, 8.011], [6.156, 11.808, 10.256], [7.177, 8.089, 11.684], [10.584, 11.092, 5.821], [5.92, 3.342, 3.501], [10.127, 8.574, 9.684], [14.28, 9.113, 12.903], [8.569, 8.774, 14.422], [11.142, 3.469, 9.535], [14.221, 8.236, 9.828], [12.413, 9.954, 8.797], [13.365, 2.043, 8.697], [2.271, 5.45, 3.484], [2.032, 2.477, 12.663], [4.937, 5.909, 3.422], [8.39, 11.813, 13.225]]}}, "run_times": ["melt and quench on a learned NEP in LAMMPS, and an anneal on PET-MAD-S 1.6, 6 runs (98 to 102 atoms): 1,088 to 1,169 s each on 4 vCPUs (AMD EPYC).", "r²SCAN+rVV10 relaxation in VASP, 6 runs (98 to 102 atoms): 1,477 to 2,620 s each on 16 vCPUs (AMD EPYC, Intel Xeon).", "r²SCAN response to a field in VASP, with no result, 3 runs: 48 to 137 s each on 16 vCPUs (AMD EPYC).", "r²SCAN+rVV10 elastic constants in VASP, 6 runs (98 to 102 atoms): 588 to 1,851 s each on 16 vCPUs (AMD EPYC, Intel Xeon).", "HSE06 levels in VASP, 4 runs (98 to 102 atoms): 191 to 259 s each on 16 vCPUs (AMD EPYC, Intel Xeon).", "r²SCAN optical spectrum in VASP, 4 runs (98 to 102 atoms): 397 to 1,411 s each on 16 vCPUs (AMD EPYC, Intel Xeon).", "r²SCAN response to a field in VASP (102 atoms): 6,964 s on 16 vCPUs (AMD EPYC).", "r²SCAN+rVV10 force constants in VASP (102 atoms): 715 s on 16 vCPUs (Intel Xeon)."]}